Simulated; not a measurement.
{"material": "amorphous SiO₂/largely crystalline HfO₂ with an oxide layer of 50% Bi and 50% Sn, at 3.6×10¹⁴ cations/cm²", "family": "thinner and thicker dipole layers between amorphous silica and largely crystalline hafnia", "design": {"dopant": "Bi", "codopant": "Sn", "share": 50, "cations": 4}, "added_cations_1e14_per_cm2": {"Bi": 1.81, "Sn": 1.81}, "method": "Learned potentials made this structure. NEP89 quenched the two films, and PET-MAD relaxed them, and then, with every mass set to 25 u, melted the middle of the stack at 5000 K, held it at 3200 K for 4.5 ps, cooled it to 1400 K in 9 ps and then to 100 K, and relaxed it. r²SCAN at 500 eV (PAW, Γ point, dipole correction) then relaxed it for up to 12 steps, towards 0.12 eV/Å. Atoms tagged 0 stayed where the potentials put them, and those tagged 2 moved as one body. The undoped stacks' and crystalline oxides' values were calculated beforehand in the DFT code, with the same PAW files. A threshold shift is the vacuum step of a blank, which is the same stack with a layer of HfO₂, less this stack's. The blank's layer has as many cations as this one. What HSE06 adds to the blank is taken from a blank with eight. No cell was tested for whether bonds still join the silica to the hafnia.", "check_against_measurements": "At this dose the method failed its check. With La, Al and Y, mean shifts from the blank were 0.165 V off, where predicting no shift gives 0.166, though the three came out in the measured order. From the stack with no layer, which wasn't the check's zero, they were 0.05 V off. The measured values were interpolated or scaled from other doses, and the other elements and quantities are unchecked at this one. No measured shift was compared for Bi. No measured shift was compared for Sn.", "limits": "There is no silicon channel, gate metal or fixed charge, and the layer was put at the interface by hand. The potentials have no explicit long-range electrostatics. PET-MAD's energies favour large dipoles more than r²SCAN's do, so it probably exaggerates differences between layers. The slab's free faces can set its gap. The melt's height is fixed by an assumed volume for each oxide, which the added thickness mostly repeats.", "note": "This is one small glass. Its step scatters from glass to glass by 0.6 to 1.2 V, depending on the layer, so only the mean of many is a prediction. A state's shares are as the DFT code divides it among the atoms, and another division would give other shares.", "zero_of_the_shifts": "The blank only adds HfO₂ to HfO₂, which should shift nothing, yet its vacuum step lies 0.21 ± 0.05 V from that of the stack with no layer, for an unknown cause. So the zero of these shifts is unsure by about that much, and those from the blank were mostly more negative than the measured ones. This layer's mean shift is negative from the blank and positive from the stack with no layer, so the calculation doesn't show which way it moves a threshold.", "threshold_shift_of_all_cells_V": {"mean": -0.192, "standard_error": 0.061, "cells": 123, "mean_from_the_stack_with_no_layer": 0.01}, "r2SCAN": {"vacuum_step_hafnia_less_silica_eV": -0.893, "slab_gap_eV": 2.11, "highest_filled_state_shares": {"O": 0.95, "Si": 0.0, "Hf": 0.04, "Bi": 0.0, "Sn": 0.0}, "lowest_empty_state_shares": {"O": 0.53, "Si": 0.03, "Hf": 0.03, "Bi": 0.0, "Sn": 0.41}, "threshold_shift_V": -0.094, "largest_force_left_eV_per_angstrom": 0.07, "dopants": {"Bi": {"effective_coordination_number": 3.08, "oxygen_bond_angstrom": 2.146, "share_of_its_oxygens_on_Si": 0.57, "share_of_its_oxygens_on_Hf": 0.43}, "Sn": {"effective_coordination_number": 4.41, "oxygen_bond_angstrom": 1.987, "share_of_its_oxygens_on_Si": 0.67, "share_of_its_oxygens_on_Hf": 0.33}}, "Si_O_Si_bridges": 41, "oxygens_on_one_Si": 15, "O_O_bonds": 0}, "structure_from_the_learned_potentials": {"cell_angstrom": [10.5, 10.5, 28.0], "elements": "O O O O O O Si O O O O Si O Si O O O O O O Si Si O O O Si O O Si Si O O Si O O O Si Si O O O Si O Si O Si O O O O O Si Si Si O O Si Si O Si O Si O Si O O O Si O O O Si O O O Hf O O O Hf Hf Hf O O O Hf Hf O O O O O O O O O O O Hf O O Hf O Hf O Hf O O Hf Hf O O Hf O O Hf Hf Hf O O O O O Hf Hf Hf O O O O O O Hf O O O Hf Hf O O Hf Hf O O O O Bi O O Sn O O O Sn Bi", "tags": "10001101011011010100010001101011110100110100101110011000110110110010001012112222121121221212222111111221211221212112211222212111121221121112221211111111111", "positions_angstrom": [[1.968, 6.105, 13.006], [0.661, 9.747, 8.248], [6.392, 0.08, 5.983], [7.056, 6.276, 7.873], [9.955, 1.643, 11.834], [6.606, 4.475, 9.917], [3.548, 4.322, 8.495], [1.277, 1.852, 13.814], [1.014, 5.761, 5.625], [1.324, 9.983, 10.811], [4.099, 4.768, 14.822], [2.032, 4.522, 5.924], [2.862, 8.212, 9.978], [6.054, 8.731, 9.732], [0.21, 8.219, 6.13], [8.626, 2.301, 9.587], [8.786, 9.761, 6.973], [3.515, 5.488, 9.632], [6.623, 9.384, 8.398], [3.448, 2.837, 9.142], [7.683, 5.137, 8.804], [2.961, 9.798, 10.407], [4.848, 4.446, 7.526], [6.923, 8.059, 6.048], [3.56, 4.6, 5.272], [10.193, 6.509, 9.603], [4.308, 7.076, 11.71], [0.083, 6.417, 8.037], [0.157, 9.521, 9.774], [8.781, 2.547, 7.998], [7.168, 8.468, 10.853], [5.216, 7.426, 9.315], [9.799, 8.933, 14.486], [0.685, 9.832, 14.69], [0.452, 0.403, 5.87], [0.986, 3.784, 12.115], [10.4, 6.648, 6.426], [6.131, 1.59, 6.551], [0.734, 5.84, 10.64], [9.744, 5.558, 12.865], [1.228, 3.154, 5.475], [0.773, 5.404, 12.202], [7.602, 1.926, 7.11], [0.953, 1.858, 6.436], [10.137, 8.043, 10.026], [5.069, 4.354, 5.919], [8.745, 5.839, 9.816], [3.357, 0.008, 11.966], [5.588, 4.974, 12.552], [2.431, 1.623, 7.046], [10.278, 2.245, 7.49], [0.221, 2.595, 12.851], [8.841, 1.195, 10.744], [3.51, 1.493, 8.238], [5.62, 2.829, 5.599], [5.017, 1.381, 7.704], [8.673, 4.478, 13.464], [6.346, 4.003, 11.481], [8.871, 6.285, 5.94], [3.918, 6.971, 10.169], [9.366, 10.424, 9.963], [7.275, 6.494, 6.281], [7.827, 3.824, 12.223], [0.268, 6.482, 16.028], [2.263, 4.556, 7.536], [8.531, 4.134, 7.866], [7.467, 0.808, 11.445], [10.399, 9.663, 6.803], [6.222, 5.468, 5.526], [3.064, 0.186, 9.047], [10.247, 7.413, 14.815], [7.186, 9.444, 6.862], [9.396, 6.419, 17.02], [4.06, 10.21, 22.715], [4.99, 9.831, 10.406], [9.235, 7.712, 18.632], [9.297, 2.563, 20.714], [7.556, 7.77, 22.67], [7.562, 10.212, 22.718], [5.808, 3.811, 22.298], [5.59, 2.866, 18.603], [7.559, 1.152, 21.193], [9.894, 9.406, 17.848], [7.66, 1.268, 18.83], [4.058, 2.517, 22.665], [0.886, 0.186, 17.46], [4.063, 6.397, 21.192], [9.31, 0.033, 20.904], [1.558, 7.141, 16.72], [4.057, 4.96, 22.723], [8.658, 9.447, 15.488], [2.303, 2.557, 20.713], [0.563, 4.957, 22.728], [9.304, 7.811, 20.712], [5.812, 0.034, 20.901], [6.282, 0.177, 16.237], [9.649, 1.364, 16.887], [4.683, 7.723, 14.372], [2.423, 2.768, 18.625], [8.986, 3.703, 16.779], [2.208, 9.55, 18.264], [5.812, 9.062, 22.29], [5.805, 2.56, 20.71], [2.361, 7.641, 18.472], [7.558, 4.962, 22.727], [9.175, 2.668, 18.589], [7.5, 3.87, 18.873], [0.553, 2.515, 22.668], [9.306, 3.812, 22.302], [5.777, 7.598, 18.358], [5.811, 5.281, 20.908], [4.094, 1.484, 19.013], [7.559, 6.4, 21.198], [4.057, 6.726, 19.089], [7.421, 8.886, 18.282], [2.313, 9.059, 22.291], [0.563, 6.394, 21.195], [7.992, 10.429, 17.134], [1.87, 1.916, 16.782], [2.319, 7.806, 20.706], [7.552, 2.519, 22.671], [4.066, 7.768, 22.663], [9.311, 5.285, 20.916], [4.942, 9.396, 15.426], [4.059, 1.148, 21.19], [0.291, 3.174, 16.11], [0.599, 3.663, 18.133], [7.616, 6.454, 19.035], [0.592, 1.281, 19.103], [0.568, 7.765, 22.662], [3.496, 0.092, 14.897], [2.311, 5.279, 20.905], [9.31, 9.064, 22.296], [9.184, 9.001, 12.989], [0.562, 6.888, 19.142], [0.561, 10.206, 22.721], [7.608, 5.136, 17.244], [5.609, 0.608, 11.874], [6.144, 3.603, 16.763], [2.308, 0.031, 20.902], [0.558, 1.147, 21.195], [2.309, 3.811, 22.298], [4.528, 8.636, 17.222], [5.812, 7.81, 20.706], [0.648, 4.995, 15.528], [6.028, 9.938, 13.427], [5.758, 3.597, 14.66], [9.66, 3.201, 13.987], [6.22, 6.458, 16.845], [3.958, 6.15, 13.408], [3.965, 3.967, 18.501], [7.665, 4.905, 14.664], [5.507, 2.593, 11.614], [2.121, 0.091, 13.555], [7.235, 8.158, 12.892]]}, "structure_after_r2SCAN": {"cell_angstrom": [10.5, 10.5, 28.0], "elements": "O O O O O O Si O O O O Si O Si O O O O O O Si Si O O O Si O O Si Si O O Si O O O Si Si O O O Si O Si O Si O O O O O Si Si Si O O Si Si O Si O Si O Si O O O Si O O O Si O O O Hf O O O Hf Hf Hf O O O Hf Hf O O O O O O O O O O O Hf O O Hf O Hf O Hf O O Hf Hf O O Hf O O Hf Hf Hf O O O O O Hf Hf Hf O O O O O O Hf O O O Hf Hf O O Hf Hf O O O O Bi O O Sn O O O Sn Bi", "tags": "10001101011011010100010001101011110100110100101110011000110110110010001012112222121121221212222111111221211221212112211222212111121221121112221211111111111", "positions_angstrom": [[2.088, 5.929, 12.809], [0.661, 9.747, 8.248], [6.392, 0.08, 5.983], [7.056, 6.276, 7.873], [10.083, 1.459, 11.645], [6.59, 4.421, 9.821], [3.548, 4.322, 8.495], [1.348, 1.665, 13.696], [1.014, 5.761, 5.625], [1.343, 9.952, 10.812], [4.146, 4.533, 14.659], [2.032, 4.522, 5.924], [2.856, 8.178, 10.007], [6.039, 8.66, 9.679], [0.21, 8.219, 6.13], [8.607, 2.202, 9.562], [8.786, 9.761, 6.973], [3.509, 5.458, 9.645], [6.623, 9.384, 8.398], [3.448, 2.837, 9.142], [7.683, 5.137, 8.804], [2.993, 9.769, 10.382], [4.848, 4.446, 7.526], [6.923, 8.059, 6.048], [3.56, 4.6, 5.272], [10.217, 6.437, 9.599], [4.404, 7.015, 11.661], [0.083, 6.417, 8.037], [0.177, 9.451, 9.773], [8.781, 2.547, 7.998], [7.139, 8.352, 10.786], [5.156, 7.406, 9.208], [9.856, 8.587, 14.235], [0.622, 9.641, 14.549], [0.452, 0.403, 5.87], [1.144, 3.584, 11.979], [10.4, 6.648, 6.426], [6.131, 1.59, 6.551], [0.767, 5.631, 10.509], [9.837, 5.309, 12.703], [1.228, 3.154, 5.475], [0.874, 5.196, 12.064], [7.602, 1.926, 7.11], [0.953, 1.858, 6.436], [10.283, 7.948, 10.081], [5.069, 4.354, 5.919], [8.734, 5.838, 9.825], [3.399, -0.047, 11.927], [5.663, 4.841, 12.431], [2.431, 1.623, 7.046], [10.278, 2.245, 7.49], [0.33, 2.404, 12.667], [8.852, 1.058, 10.673], [3.51, 1.493, 8.238], [5.62, 2.829, 5.599], [5.017, 1.381, 7.704], [8.756, 4.231, 13.267], [6.378, 3.862, 11.346], [8.871, 6.285, 5.94], [3.921, 6.942, 10.144], [9.313, 10.26, 9.895], [7.275, 6.494, 6.281], [7.874, 3.644, 12.024], [0.524, 6.116, 15.662], [2.263, 4.556, 7.536], [8.531, 4.134, 7.866], [7.53, 0.694, 11.477], [10.399, 9.663, 6.803], [6.222, 5.468, 5.526], [3.064, 0.186, 9.047], [10.512, 7.141, 14.51], [7.186, 9.444, 6.862], [9.65, 6.034, 16.629], [4.331, 9.731, 22.334], [4.994, 9.771, 10.356], [9.509, 7.287, 18.257], [9.567, 2.084, 20.332], [7.827, 7.291, 22.288], [7.833, 9.734, 22.336], [6.078, 3.332, 21.916], [5.887, 2.302, 18.224], [7.83, 0.674, 20.811], [10.073, 8.969, 17.374], [7.9, 0.834, 18.52], [4.328, 2.038, 22.283], [1.084, -0.25, 17.015], [4.333, 5.918, 20.81], [9.58, -0.446, 20.522], [1.852, 6.726, 16.329], [4.327, 4.481, 22.342], [8.579, 8.938, 15.154], [2.573, 2.078, 20.331], [0.833, 4.478, 22.346], [9.575, 7.332, 20.33], [6.082, -0.445, 20.519], [6.372, -0.091, 16.131], [9.825, 0.966, 16.544], [4.902, 7.456, 14.272], [2.699, 2.271, 18.255], [9.269, 3.344, 16.466], [2.341, 9.12, 17.897], [6.082, 8.583, 21.908], [6.076, 2.082, 20.328], [2.654, 7.225, 18.094], [7.828, 4.483, 22.346], [9.446, 2.251, 18.232], [7.744, 3.41, 18.514], [0.823, 2.036, 22.286], [9.577, 3.333, 21.92], [6.02, 7.146, 18.058], [6.082, 4.802, 20.526], [4.35, 0.962, 18.642], [7.83, 5.921, 20.816], [4.313, 6.22, 18.724], [7.643, 8.463, 17.986], [2.584, 8.58, 21.909], [0.834, 5.915, 20.813], [8.162, 10.017, 16.86], [2.105, 1.498, 16.402], [2.589, 7.327, 20.324], [7.822, 2.04, 22.289], [4.337, 7.289, 22.282], [9.581, 4.806, 20.534], [5.007, 9.141, 15.318], [4.33, 0.669, 20.808], [0.549, 2.805, 15.775], [0.876, 3.229, 17.791], [7.904, 6.009, 18.658], [0.832, 0.822, 18.709], [0.838, 7.286, 22.28], [3.381, -0.389, 14.839], [2.581, 4.8, 20.523], [9.581, 8.585, 21.914], [9.289, 8.698, 12.729], [0.831, 6.458, 18.747], [0.831, 9.727, 22.339], [7.841, 4.719, 16.9], [5.654, 0.491, 11.834], [6.398, 3.181, 16.425], [2.578, -0.448, 20.52], [0.829, 0.668, 20.813], [2.579, 3.332, 21.916], [4.674, 8.231, 17.057], [6.082, 7.331, 20.324], [0.874, 4.628, 15.136], [6.038, 9.769, 13.354], [5.803, 3.358, 14.423], [9.715, 2.948, 13.75], [6.426, 6.039, 16.522], [4.057, 5.963, 13.296], [4.262, 3.426, 18.11], [7.762, 4.618, 14.48], [5.535, 2.463, 11.45], [2.092, -0.149, 13.434], [7.262, 7.976, 12.821]]}, "run_times": ["melt and quench of 2 cells with the learned potential PET-MAD, 64 runs (155 atoms): 1,879 to 5,284 s each on 4 vCPUs (AMD EPYC, Intel Xeon).", "r²SCAN relaxation, 128 runs (155 atoms): 81 to 1,087 s each on 16 vCPUs (AMD EPYC, Intel Xeon).", "HSE06 single point, 4 runs (155 atoms): 502 to 830 s each on 16 vCPUs (AMD EPYC, Intel Xeon)."]}